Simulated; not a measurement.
{"formula": "Bi3In3S8", "space_group": "R-3m", "property": "orbital make-up of the electronic states", "method": {"name": "r²SCAN+rVV10, with Löwdin's projections of the states", "program": "our DFT code", "known_error": "In our tests on 61 crystals, our DFT code and VASP agreed within 0.05 eV on a centre and 1 point on a share nine times in ten, but another choice of orbitals often changes a share by 10 to 60% of itself, and typically moves a centre by 0.1 eV, or by 0.3 for an early metal's d and 0.7 for a metal's p."}, "notes": ["Our DFT code projects the states on free atoms' orbitals, made orthogonal by Löwdin's method, and our own script averages over energy, so counts and shares are approximate.", "A shell's centre is the mean energy of the middle 80% of its filled states, over all its element's atoms, and its marks are the means around their 10% and 90% points. Its count includes its share of the bonds, so a formally empty shell has one too.", "Energies are from the Fermi level, and states are counted down to −17 eV. A shell may have gaps between its marks, so its centre is a mean and needn't be a level. Weight in a distant band can pull a mark far out, and the centre too.", "Densities of states are of both spins, and are converged to about 5%, except beside narrow peaks and in dips. Those at the Fermi level are averaged over about 0.1 eV, so beside a steep edge they take in its tail.", "The rest of the states lies in shells that aren't named, such as most elements' outer s, or in no orbital, as between the atoms.", "These states are calculated without spin–orbit coupling, which would split Bi 6p and In 5p."], "structure": {"cell": {"a": 8.145, "c": 19.346}, "sites": [["Bi", "9d", 0.5, 0, 0.5], ["In", "3a", 0, 0, 0], ["In", "6c", 0, 0, 0.3817], ["S", "6c", 0, 0, 0.2487], ["S", "18h", 0.1568, 0.8432, 0.0806]], "relaxed_in": "r²SCAN+rVV10", "starting_structure": "a calculated one from the Alexandria database"}, "values": {"filled_shells": {"Bi 6s": {"electrons_per_atom": 2.0, "centre_eV": -11.44, "lower_mark_eV": -15.0, "upper_mark_eV": -4.2}, "Bi 6p": {"electrons_per_atom": 2.2, "centre_eV": null, "lower_mark_eV": null, "upper_mark_eV": -3.3}, "In 5s": {"electrons_per_atom": 1.2, "centre_eV": -6.24, "lower_mark_eV": -12.7, "upper_mark_eV": -0.4}, "In 5p": {"electrons_per_atom": 1.5, "centre_eV": null, "lower_mark_eV": null, "upper_mark_eV": -2.7}, "S 3p": {"electrons_per_atom": 4.6, "centre_eV": -4.07, "lower_mark_eV": -6.7, "upper_mark_eV": -2.4}}, "states_at_the_fermi_level_per_eV_per_atom": 0.22, "mean_states_per_eV_per_atom_in_ranges_from_the_fermi_level": {"−1.5 to 0 eV": 0.095, "−0.3 to 0 eV": 0.2, "0 to 0.3 eV": 0.26, "0 to 1.5 eV": 0.4}, "shares_at_the_fermi_level_percent": {"In 5s": 32, "S 3p": 27, "Bi 6p": 16, "In 5p": 9, "the rest": 15}, "states_at_the_fermi_level_per_eV_per_atom_of_its_element": {"Bi 6s": 0.005, "Bi 6p": 0.17, "In 5s": 0.33, "In 5p": 0.096, "S 3p": 0.1}}, "ground_state": {"method": "r²SCAN+rVV10", "program": "our DFT code", "energy_above_hull_meV_per_atom": 125, "magnetic_order": "none"}, "notes_on_the_results": {"notes": ["Part of Bi 6p lies far down, among the s bands, which pull its lower mark down to −13.0 eV, and can pull its centre too, which comes out at −5.73 eV, so neither is given as a value.", "Part of In 5p lies far down, among the s bands, which pull its lower mark down to −14.6 eV, and can pull its centre too, which comes out at −7.17 eV, so neither is given as a value.", "Within 1.5 eV of the Fermi level the density of states, per eV and atom and averaged over about 0.1 eV, is highest (0.68) at +1.15 eV. Unaveraged, it is under 0.002, as in a gap or a very light band, from about −1.82 to −1.47 eV.", "The remaining notes are on the crystal's structure and ground state.", "Spin–orbit coupling takes the ground state's density of states at the Fermi level from 0.22 to 0.32 per eV per atom."]}, "run_times": {"this_property": ["Our DFT code, r²SCAN+rVV10 single point with density of states (14 atoms, 6×6×6 k-mesh, 10×10×10 k-mesh for the density of states): 26 s on 16 vCPUs (AMD EPYC)."]}}